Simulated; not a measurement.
{"formula": "Pt7GaGe2Bi2", "space_group": "I4/mmm", "property": "optical response and colour of a metal", "method": {"name": "r²SCAN", "program": "dft", "known_error": "In our tests on 21 metals, its reflectance near 633 nm missed the measured one by 4 percentage points in the median, but by 19 to 28 in copper, TiN and AuAl₂, and in an earlier test by 38 in VN."}, "notes": ["The spectrum is that of independent particles, without local fields or spin–orbit coupling. The free electrons' damping isn't calculated, but taken as 0.1 eV. The transitions between bands are smeared by 0.1 eV, and their lifetimes, which would smooth peaks and dips, are left out.", "A reflectance is a flat surface's at normal incidence, and the colour is that of its mirror reflection in daylight. They and ε are means over polarisations. The film is free-standing and has that mean ε, and the sunlight is AM1.5G. The sphere is far smaller than the wavelength, and a value for a range is a mean over photon energy. The dip is the lowest clear local minimum from 390 to 750 nm, and its place is only rough.", "The lowest plasmon is taken as the first energy at which ε₁ rises through zero with an ε₂ under 2, or under 5 if that zero is sharp. The strongest peak of energy loss can lie far higher. Over 8 eV ε₁ often grazes zero, so the plasmon can be many eV wide, and another zero could have counted. Its energy hasn't been tested against measurement."], "values": {"unscreened_plasma_energy_of_free_electrons_eV": 4.65, "least_unscreened_plasma_energy_over_polarisations_eV": 2.97, "polarisation_of_plasmon_and_onset": "across c", "lowest_plasmon_eV": 13.9, "interband_onset_eV": null, "reflectance_percent": {"450 nm": 63, "550 nm": 62, "633 nm": 56, "650 nm": 57}, "permittivity_at_633_nm": {"ε1": 0.18, "ε2": 23}, "dip_in_reflectance": {"wavelength_nm": 630, "reflectance_percent": 56}, "interband_ε2": {"0.5 eV": 95, "0.75 eV": 45, "1 eV": 30, "1.25 eV": 32, "1.5 eV": 27, "2 eV": 24, "3 eV": 14, "5 eV": 6.3}, "colour_CIELAB": {"L*": 82, "a*": -3, "b*": -1, "C*": 4}, "sunlight_absorbed_by_an_opaque_piece_percent": 35, "daylight_through_a_10_nm_film_percent": 16, "width_of_hyperbolic_range_eV": 0.0, "absorption_of_a_small_sphere_in_water_um2_per_um3": {"400 to 700 nm": 13, "700 to 1350 nm": 4.6}, "mean_interband_ε2_from_800_to_2500_nm": 40}, "structure": {"cell": {"a": 3.924, "c": 30.403}, "sites": [["Pt", "2a", 0, 0, 0], ["Pt", "4e", 0, 0, 0.1957], ["Pt", "8g", 0, 0.5, 0.0654], ["Ga", "2b", 0, 0, 0.5], ["Ge", "4e", 0, 0, 0.1158], ["Bi", "4e", 0, 0, 0.2895]], "relaxed_in": "r²SCAN", "starting_structure": "a calculated one from the Alexandria database"}, "ground_state": {"method": "r²SCAN", "program": "dft", "energy_above_hull_meV_per_atom": 87, "magnetic_order": "none"}, "notes_on_the_results": {"notes": ["The free electrons' plasma energy is 4.65 eV (5.3 across c and 3.0 along c). The plasmon is given for light polarised across c, where the crystal conducts best. That polarisation's ε₁ first rises through zero at 8.35 eV, but with an ε₂ of 3.3 that is too damped to count as a plasmon. With such a loss a zero counts only if its width is under a fifth of its energy, and this one's width is 7.24 eV. The lowest zero that is sharp, or has little loss, is the plasmon at 13.90 eV.", "For light polarised across c, the ε₂ of the transitions between bands is already over 1 at 0.3 eV, the lowest energy that is looked at, so no onset is given. A clear window, in which it stays under 1 just above the plasmon, is looked for only where the plasmon lies under 5 eV.", "At 633 nm, by axis, ε is −2.9 + 24i across c and 6.3 + 23i along c. Depending on the polarisation, it reflects 59% across c and 52% along c, a contrast of 7 points.", "The absorption of a small sphere of it in water has no strong, clear peak between 0.5 and 5 eV, but rises to 84 μm² per μm³ by 5 eV. The sphere's plasmon needs ε₁ near −3.5 and a small ε₂.", "From 1.58 eV to 2.26 eV, ε₁ is negative for one polarisation and positive for another, and that is the widest of several such stretches. But to count as hyperbolic it has to be larger in size than ε₂ in both, and no such range is 0.05 eV wide. Within that stretch it comes nearest at 1.86 eV, where ε is −6.4 + 23i across c and 5.9 + 22i along c."]}, "run_times": {"this_property": ["r²SCAN single point with independent-particle optics (12 atoms, 256 k-points, 128-point k-mesh for the optics, 205 bands, k·p interpolation between the k-points): 3.6 min on 4 vCPUs (Intel Xeon)."]}}